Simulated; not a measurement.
{"formula": "Sr2PdSb", "space_group": "P2_1/m", "property": "Bader charges", "method": {"name": "r²SCAN+rVV10, with Bader's analysis of the density", "program": "our DFT code", "known_error": "In our tests on over 100 crystals, our DFT code's and VASP's mean charges of an element differed by 0.01 e in the median, and by about 0.3 e at most, in perchlorates, where our DFT code's match a calculation with all the electrons."}, "notes": ["A Bader charge is not an oxidation state: in a salt it's usually smaller, and in an alloy it also counts how the atoms share the space.", "Our own script averages the atoms' charges, and gives any maximum of the density on a bond between two like atoms of a non-metal or metalloid to those atoms.", "Electrons between the atoms, as in an electride, count as an atom's unless the density has a maximum there.", "The values leave out spin–orbit coupling."], "caution": "The crystal's structure or ground state is in some doubt; see the notes after the results.", "values": {"mean_charges_e": {"Sr": 1.34, "Pd": -1.29, "Sb": -1.38}, "mean_basin_volumes_Å3": {"Sr": 21.9, "Pd": 36.1, "Sb": 43.5}}, "structure": {"cell": {"a": 6.291, "b": 4.713, "c": 8.858, "beta": 110.04}, "sites": [["Sr", "2e", 0.194, 0.25, 0.4211], ["Sr", "2e", 0.7193, 0.25, 0.9389], ["Pd", "2e", 0.176, 0.25, 0.778], ["Sb", "2e", 0.6375, 0.25, 0.2875]], "relaxed_in": "r²SCAN+rVV10", "starting_structure": "a calculated one from the Alexandria database"}, "ground_state": {"method": "r²SCAN+rVV10", "program": "our DFT code", "energy_above_hull_meV_per_atom": 137, "magnetic_order": "antiferromagnetic"}, "notes_on_the_results": {"notes": ["The remaining notes are on the crystal's structure and ground state.", "DFT often gives a metal weak moments that the real one lacks, so this one's may not be real."]}, "run_times": {"this_property": ["Our DFT code, r²SCAN+rVV10 single point with Bader charges (16 atoms, 192 k-points, spin-polarised): 57 s on 16 vCPUs (AMD EPYC)."]}}